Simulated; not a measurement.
{"formula": "CsRbV2Cl8", "space_group": "R-3", "property": "relaxed structure and formation energy", "method": {"name": "r²SCAN+U+rVV10 (U = 1 eV on V)", "program": "dft", "known_error": "On oxides and halides with a U in our tests, it missed measured formation enthalpies by 0.03 eV per atom and volumes by 2% on average. Its competing phases and elements may have used any of our builds. Put on one zero, their energies agreed within 0.13 meV per atom in nine of ten, but about one magnetic run in fifty ended in another state."}, "notes": ["A learned potential took the relaxation's first steps, and DFT finished it. No distortion of lower symmetry was looked for, except any that an order of spins or orbitals brings, so the crystal may be unstable against one.", "The hull is built from a list of measured and predicted phases of these elements, in the same method. Most of those were relaxed by a learned potential and then loosely by DFT, which in a few left the potential's cell as it was.", "The energies of the metals with a U, and of O₂, F₂ and Cl₂, each have a shift that is fitted to measured formation enthalpies.", "A label such as Cl1 counts that element's sites, in the structure's order.", "The formation energy is relative to bcc Cs, bcc Rb, V's fitted energy and Cl₂'s fitted energy.", "Our list of phases has no other structure of this formula, so none was compared.", "In our tests on five chlorides and bromides, the gap in r²SCAN with a U was up to 1.5 eV too narrow.", "r²SCAN+U+rVV10 can choose the wrong magnetic order, or give one to a crystal that really has none."], "caution": "Some of these results are doubtful; see the notes after them.", "structure": {"cell": {"a": 6.861, "c": 27.826}, "sites": [["Cs", "3a", 0, 0, 0], ["Rb", "3b", 0, 0, 0.5], ["V", "6c", 0, 0, 0.2575], ["Cl", "6c", 0, 0, 0.3379], ["Cl", "18f", -0.0031, 0.4036, 0.4363]], "relaxed_in": "r²SCAN+U+rVV10 (U = 1 eV on V)", "before_relaxation": {"source": "a calculated one from the Alexandria database", "space_group": "R-3", "cell": {"a": 7.076, "c": 29.725}, "sites": [["Cs", "3a", 0, 0, 0], ["Rb", "3b", 0, 0, 0.5], ["V", "6c", 0, 0, 0.2564], ["Cl", "6c", 0, 0, 0.3314], ["Cl", "18f", 0.0085, 0.402, 0.4346]]}}, "values": {"formation_energy_eV_per_atom": -1.724, "energy_above_hull_meV_per_atom": 96, "band_gap_eV": 2.3, "gap_is_direct": false, "least_direct_gap_eV": 2.31, "density_g_per_cm3": 2.65, "volume_Å3_per_atom": 31.51, "magnetic_order": "ferromagnetic", "kind_of_order_is_decided_in_this_method": false, "net_moment_μB_per_formula_unit": 4.0, "dimensions_of_bonding": 3, "is_polar": false, "nearest_neighbours_Å": {"V–Cl": 2.23, "Rb–Cl": 3.3, "Cs–Cl": 3.53}, "neighbours": {"Cs": "12 Cl (6 at 3.53 and 6 at 3.96 Å) [CsCl₁₂ cuboctahedron]", "Rb": "6 Cl at 3.30 Å [RbCl₆ octahedron, angles 86 to 94°]", "V": "4 Cl (3 at 2.23 and 1 at 2.24 Å) [VCl₄ tetrahedron]", "Cl1": "1 V at 2.24 Å and 3 Cs at 3.96 Å", "Cl2": "1 V at 2.23 Å, 1 Rb at 3.30 Å and 1 Cs at 3.53 Å"}, "lowest_mixture_of_other_formulas": [{"formula": "Cs3V2Cl9", "space_group": "P6_3/mmc", "share_of_atoms": 0.389, "formation_energy_eV_per_atom": -1.935, "structure_is_from": "the Materials Project"}, {"formula": "Rb3V2Cl9", "space_group": "P6_3/mmc", "share_of_atoms": 0.389, "formation_energy_eV_per_atom": -1.888, "structure_is_by_analogy": true}, {"formula": "VCl3", "space_group": "P-1", "share_of_atoms": 0.222, "formation_energy_eV_per_atom": -1.498, "structure_is_from": "the Materials Project"}], "energy_above_that_mixture_meV_per_atom": 96}, "notes_on_the_results": {"notes": ["The lowest orders that were compared lie within 1 meV per magnetic atom of each other, so in this method the crystal would order only below about 10 K, if at all, unless other pairs of spins couple more strongly.", "The magnetic order is undecided, since the lowest states are too close to rank with confidence.", "The gap depends on the order: in r²SCAN+U+rVV10 and on the same k-points, another state, with opposed spins and no net moment, has a gap that is 0.12 eV wider.", "Occupations of the d shells' natural orbitals, out of 1 for each spin, with U = 1 eV on V: V, majority 0.99 × 2, 0.23 × 3 and minority 0.18 × 3, 0.09 × 2.", "The electrons with a U may settle in several states, and this is the lowest that a search found in this cell.", "The band gap is indirect, from the zone-boundary point k = (0, 0.5, 1) to the zone-boundary point k = (0, 0, 1.5). Both edges of the gap belong to the majority spin. The least direct gap within one spin lies at the zone-boundary point k = (0, 0.5, 1). Here k is in the reciprocal axes of the conventional cell."]}, "run_times": {"relaxation_and_ground_state": ["The learned potential PET-OMat, first guess at the structure, which DFT may not use (12 atoms): 14 s on 4 vCPUs (Intel Xeon).", "r²SCAN+U+rVV10 single point, 8 runs (12 atoms): from 6 s (25 k-points, light settings) to 13 s (25 k-points, spin-polarised, light settings) on 4 vCPUs (Intel Xeon), summing to 79 s.", "r²SCAN+U+rVV10 single point, 8 runs (spin-polarised): from 10 s (24 atoms, 16 k-points, light settings) to 16 s (12 atoms, 108 k-points) on 16 vCPUs (Intel Xeon), summing to 1.7 min.", "r²SCAN+U+rVV10 search for the lowest filling of the orbitals, 2 runs (12 atoms, spin-polarised, light settings): 20 s (16 k-points) and 49 s (2×2×2 k-mesh) on 4 vCPUs (Intel Xeon).", "r²SCAN+U+rVV10 relaxation (12 atoms, 25 k-points, spin-polarised, 6 steps): 11 s on 16 vCPUs (Intel Xeon).", "r²SCAN+U+rVV10 single point with band energies, 3 runs (12 atoms, 108 k-points, spin-polarised): from 10 s (bands at 15 k-points) to 20 s (bands at 52 k-points) on 16 vCPUs (Intel Xeon), summing to 41 s.", "Together these used 52 vCPU-minutes."]}}